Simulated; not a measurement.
{"formula": "Bi2O3", "space_group": "Pbcn", "property": "infrared spectrum", "method": {"name": "r²SCAN, from the harmonic vibrations at Γ and the Born charges", "program": "dft", "known_error": "In our tests of r²SCAN on 200 measured infrared and Raman lines of 41 crystals, half of the frequencies were within 1.6% and nine in ten within 7%, soft ones worst, but no intensity was compared with a measurement."}, "notes": ["By symmetry, the optical modes are 7Ag + 8B1g + 7B2g + 8B3g, seen in Raman spectra alone; 7B1u + 6B2u + 7B3u, seen in infrared spectra alone; and 7Au, seen in neither.", "Only a few kinds of bond are examined in naming a mode's motion, so it may also stretch others.", "The lines are at their harmonic, transverse frequencies. Stability away from Γ wasn't calculated. Intensities are areas, averaged over directions and for a mole of the formula as it's written. A relative one has the largest as 100, and is null where symmetry forbids the line. Brackets give the direction of the field that is absorbed. Only the main shares of the kinetic energy are given.", "The values leave out spin–orbit coupling.", "The remaining notes are on the crystal's structure and ground state.", "With spin–orbit coupling a gap in r²SCAN is usually too narrow, so it needn't be nearer the real one than the gap without."], "structure": {"cell": {"a": 12.097, "b": 5.287, "c": 5.511}, "sites": [["Bi", "8d", 0.1248, 0.2052, 0.0533], ["O", "4c", 0, 0.9538, 0.25], ["O", "8d", 0.2006, 0.1166, 0.4098]], "relaxed_in": "r²SCAN", "starting_structure": "a calculated one from the Alexandria database"}, "values": {"infrared_active_lines": 20, "strongest_line_cm-1": 245, "its_intensity_km_per_mol": 1140, "total_intensity_km_per_mol": 4910, "highest_polar_longitudinal_frequency_cm-1": 595, "lines": [{"frequency_cm-1": 33, "symmetry": "B3g", "relative_intensity": null, "raman_active": true, "kinetic_energy": "Bi 83%, O 17%"}, {"frequency_cm-1": 46, "symmetry": "B3u (∥ a)", "relative_intensity": 4, "raman_active": false, "kinetic_energy": "Bi 87%"}, {"frequency_cm-1": 49, "symmetry": "Ag", "relative_intensity": null, "raman_active": true, "kinetic_energy": "Bi 95%"}, {"frequency_cm-1": 52, "symmetry": "B2u (∥ b)", "relative_intensity": 3, "raman_active": false, "kinetic_energy": "Bi 92%"}, {"frequency_cm-1": 62, "symmetry": "Au", "relative_intensity": null, "raman_active": false, "kinetic_energy": "Bi 95%"}, {"frequency_cm-1": 67, "symmetry": "B3g", "relative_intensity": null, "raman_active": true, "kinetic_energy": "Bi 100%"}, {"frequency_cm-1": 70, "symmetry": "B2g", "relative_intensity": null, "raman_active": true, "kinetic_energy": "Bi 94%"}, {"frequency_cm-1": 71, "symmetry": "B1g", "relative_intensity": null, "raman_active": true, "kinetic_energy": "Bi 98%"}, {"frequency_cm-1": 80, "symmetry": "Au", "relative_intensity": null, "raman_active": false, "kinetic_energy": "Bi 96%"}, {"frequency_cm-1": 84, "symmetry": "B1u (∥ c)", "relative_intensity": 0, "raman_active": false, "kinetic_energy": "Bi 78%, O 22%"}, {"frequency_cm-1": 92, "symmetry": "B1g", "relative_intensity": null, "raman_active": true, "kinetic_energy": "Bi 95%"}, {"frequency_cm-1": 95, "symmetry": "B2g", "relative_intensity": null, "raman_active": true, "kinetic_energy": "Bi 92%"}, {"frequency_cm-1": 99, "symmetry": "B3u (∥ a)", "relative_intensity": 58, "raman_active": false, "kinetic_energy": "Bi 77%, O 23%"}, {"frequency_cm-1": 107, "symmetry": "Ag", "relative_intensity": null, "raman_active": true, "kinetic_energy": "O 55%, Bi 45%"}, {"frequency_cm-1": 114, "symmetry": "B1u (∥ c)", "relative_intensity": 11, "raman_active": false, "kinetic_energy": "Bi 64%, O 36%"}, {"frequency_cm-1": 117, "symmetry": "B1g", "relative_intensity": null, "raman_active": true, "kinetic_energy": "Bi 97%"}, {"frequency_cm-1": 135, "symmetry": "B3g", "relative_intensity": null, "raman_active": true, "kinetic_energy": "Bi 96%"}, {"frequency_cm-1": 146, "symmetry": "Au", "relative_intensity": null, "raman_active": false, "kinetic_energy": "Bi 98%"}, {"frequency_cm-1": 153, "symmetry": "Ag", "relative_intensity": null, "raman_active": true, "kinetic_energy": "Bi 92%"}, {"frequency_cm-1": 159, "symmetry": "B2g", "relative_intensity": null, "raman_active": true, "kinetic_energy": "Bi 83%, O 17%"}, {"frequency_cm-1": 160, "symmetry": "B2u (∥ b)", "relative_intensity": 0, "raman_active": false, "kinetic_energy": "Bi 61%, O 39%"}, {"frequency_cm-1": 162, "symmetry": "B1u (∥ c)", "relative_intensity": 10, "raman_active": false, "kinetic_energy": "Bi 52%, O 48%"}, {"frequency_cm-1": 164, "symmetry": "Ag", "relative_intensity": null, "raman_active": true, "kinetic_energy": "Bi 59%, O 41%"}, {"frequency_cm-1": 175, "symmetry": "B2u (∥ b)", "relative_intensity": 0, "raman_active": false, "kinetic_energy": "O 56%, Bi 44%"}, {"frequency_cm-1": 182, "symmetry": "B3u (∥ a)", "relative_intensity": 19, "raman_active": false, "kinetic_energy": "O 91%"}, {"frequency_cm-1": 208, "symmetry": "B2g", "relative_intensity": null, "raman_active": true, "kinetic_energy": "O 80%, Bi 20%"}, {"frequency_cm-1": 215, "symmetry": "B1g", "relative_intensity": null, "raman_active": true, "kinetic_energy": "O 98%"}, {"frequency_cm-1": 225, "symmetry": "B3u (∥ a)", "relative_intensity": 67, "raman_active": false, "kinetic_energy": "O 68%, Bi 32%", "motion": "stretches Bi–O"}, {"frequency_cm-1": 227, "symmetry": "B3g", "relative_intensity": null, "raman_active": true, "kinetic_energy": "O 88%"}, {"frequency_cm-1": 234, "symmetry": "Au", "relative_intensity": null, "raman_active": false, "kinetic_energy": "O 98%"}, {"frequency_cm-1": 245, "symmetry": "B1u (∥ c)", "relative_intensity": 100, "raman_active": false, "kinetic_energy": "O 93%", "motion": "stretches Bi–O"}, {"frequency_cm-1": 290, "symmetry": "B3u (∥ a)", "relative_intensity": 24, "raman_active": false, "kinetic_energy": "O 97%", "motion": "stretches Bi–O"}, {"frequency_cm-1": 290, "symmetry": "Ag", "relative_intensity": null, "raman_active": true, "kinetic_energy": "O 97%", "motion": "stretches Bi–O"}, {"frequency_cm-1": 297, "symmetry": "B3g", "relative_intensity": null, "raman_active": true, "kinetic_energy": "O 98%", "motion": "stretches Bi–O"}, {"frequency_cm-1": 302, "symmetry": "B2g", "relative_intensity": null, "raman_active": true, "kinetic_energy": "O 96%", "motion": "stretches Bi–O"}, {"frequency_cm-1": 309, "symmetry": "B2u (∥ b)", "relative_intensity": 28, "raman_active": false, "kinetic_energy": "O 94%"}, {"frequency_cm-1": 344, "symmetry": "B1g", "relative_intensity": null, "raman_active": true, "kinetic_energy": "O 98%", "motion": "stretches Bi–O"}, {"frequency_cm-1": 345, "symmetry": "Au", "relative_intensity": null, "raman_active": false, "kinetic_energy": "O 97%", "motion": "stretches Bi–O"}, {"frequency_cm-1": 400, "symmetry": "B1u (∥ c)", "relative_intensity": 32, "raman_active": false, "kinetic_energy": "O 97%", "motion": "stretches Bi–O"}, {"frequency_cm-1": 404, "symmetry": "B1g", "relative_intensity": null, "raman_active": true, "kinetic_energy": "O 99%", "motion": "stretches Bi–O"}, {"frequency_cm-1": 408, "symmetry": "Ag", "relative_intensity": null, "raman_active": true, "kinetic_energy": "O 98%", "motion": "stretches Bi–O"}, {"frequency_cm-1": 420, "symmetry": "B3g", "relative_intensity": null, "raman_active": true, "kinetic_energy": "O 99%", "motion": "stretches Bi–O"}, {"frequency_cm-1": 427, "symmetry": "Au", "relative_intensity": null, "raman_active": false, "kinetic_energy": "O 99%", "motion": "stretches Bi–O"}, {"frequency_cm-1": 463, "symmetry": "B1g", "relative_intensity": null, "raman_active": true, "kinetic_energy": "O 100%", "motion": "stretches Bi–O"}, {"frequency_cm-1": 468, "symmetry": "B2g", "relative_intensity": null, "raman_active": true, "kinetic_energy": "O 97%", "motion": "stretches Bi–O"}, {"frequency_cm-1": 485, "symmetry": "B1u (∥ c)", "relative_intensity": 13, "raman_active": false, "kinetic_energy": "O 95%", "motion": "stretches Bi–O"}, {"frequency_cm-1": 489, "symmetry": "B2u (∥ b)", "relative_intensity": 7, "raman_active": false, "kinetic_energy": "O 99%", "motion": "stretches Bi–O"}, {"frequency_cm-1": 489, "symmetry": "B3u (∥ a)", "relative_intensity": 3, "raman_active": false, "kinetic_energy": "O 99%", "motion": "stretches Bi–O"}, {"frequency_cm-1": 493, "symmetry": "Ag", "relative_intensity": null, "raman_active": true, "kinetic_energy": "O 96%", "motion": "stretches Bi–O"}, {"frequency_cm-1": 494, "symmetry": "B3g", "relative_intensity": null, "raman_active": true, "kinetic_energy": "O 99%", "motion": "stretches Bi–O"}, {"frequency_cm-1": 509, "symmetry": "B1u (∥ c)", "relative_intensity": 1, "raman_active": false, "kinetic_energy": "O 98%", "motion": "stretches Bi–O"}, {"frequency_cm-1": 525, "symmetry": "B2u (∥ b)", "relative_intensity": 44, "raman_active": false, "kinetic_energy": "O 95%", "motion": "stretches Bi–O"}, {"frequency_cm-1": 544, "symmetry": "B3g", "relative_intensity": null, "raman_active": true, "kinetic_energy": "O 96%", "motion": "stretches Bi–O"}, {"frequency_cm-1": 561, "symmetry": "B3u (∥ a)", "relative_intensity": 6, "raman_active": false, "kinetic_energy": "O 97%", "motion": "stretches Bi–O"}, {"frequency_cm-1": 573, "symmetry": "Au", "relative_intensity": null, "raman_active": false, "kinetic_energy": "O 95%", "motion": "stretches Bi–O"}, {"frequency_cm-1": 577, "symmetry": "B2g", "relative_intensity": null, "raman_active": true, "kinetic_energy": "O 95%", "motion": "stretches Bi–O"}, {"frequency_cm-1": 584, "symmetry": "B1g", "relative_intensity": null, "raman_active": true, "kinetic_energy": "O 96%", "motion": "stretches Bi–O"}]}, "ground_state": {"method": "r²SCAN", "program": "dft", "energy_above_hull_meV_per_atom": 6, "magnetic_order": "none"}, "notes_on_the_results": {"notes": ["The Born charges, as means over directions and each element's atoms, are 4.00 for Bi and −2.66 for O. A line's dipole needn't follow from the mean Born charges, since their principal values run from 2.43 to 5.18 for Bi and from −3.79 to −1.14 for O.", "The remaining notes are on the crystal's structure and ground state.", "The crystal lies 6 meV per atom above another structure of this formula, a measured one (COD 1526458) in space group P2_1/c.", "Without spin–orbit coupling, a wide gap in r²SCAN of an oxide of Bi is typically within about 10% of the measured edge of absorption."]}, "run_times": {"this_property": ["r²SCAN DFPT Γ-point phonons, permittivity and Born charges with their ground state (20 atoms, 48 k-points, further k-points of its own for the field's response): 57 s on 16 vCPUs (AMD EPYC)."]}}